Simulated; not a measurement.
{"formula": "Sr3CaPa2N6", "space_group": "C2/m", "property": "band gap", "method": {"name": "HSE06, without phonons or spin–orbit coupling, but for the values that name the coupling", "program": "our DFT code", "known_error": "In our three tests on gaps that end in an empty f level, HSE06 without spin–orbit coupling lay 0 to 1.1 eV above the measured optical gap."}, "notes": ["The change that spin–orbit coupling makes to the gap is from HSE06 made self-consistent with it.", "Coordinates of k are in the reciprocal axes of the conventional cell.", "The remaining notes are on the crystal's structure and ground state.", "Few compounds of Pa have been made, so a missing competing phase is likelier than usual."], "values": {"band_gap_eV": 1.99, "gap_type": "direct", "valence_top_at": "zone-boundary point k = (1, 0, 0)", "conduction_bottom_at": "zone-boundary point k = (1, 0, 0)", "least_direct_gap_eV": 1.99, "band_gap_with_spin_orbit_eV": 1.75, "least_direct_gap_with_spin_orbit_eV": 1.75}, "structure": {"cell": {"a": 15.661, "b": 3.642, "c": 7.311, "beta": 104.75}, "sites": [["Sr", "2a", 0, 0, 0], ["Sr", "4i", 0.3384, 0, 0.6659], ["Ca", "2c", 0, 0, 0.5], ["Pa", "4i", 0.3359, 0, 0.1751], ["N", "4i", 0.1675, 0, 0.6204], ["N", "4i", 0.1809, 0, 0.0547], ["N", "4i", 0.4786, 0, 0.2442]], "relaxed_in": "r²SCAN", "starting_structure": "a calculated one from the Alexandria database"}, "ground_state": {"method": "r²SCAN", "program": "our DFT code", "energy_above_hull_meV_per_atom": 29, "band_gap_eV": 1.25, "band_gap_with_spin_orbit_eV": 1.07, "magnetic_order": "none"}, "repeats": [{"of": "relaxation and ground state", "report": ["VASP relaxed Sr₃CaPa₂N₆ again in r²SCAN, from our DFT code's structure but with its own starting spins, with VASP's own PAW files and energies of the elements. Our DFT code's values are in brackets.", "It has space group C2/m, with a = 15.664 Å (15.661 Å), b = 3.640 Å (3.642 Å), c = 7.310 Å (7.311 Å), β = 104.75° (104.75°), and no atom shifted by more than 0.004 Å within the cell.", "Formation energy: −1.519 eV per atom (−1.513).", "Volume: 16.79 Å³ per atom (16.80).", "Gap in HSE06: 1.99 eV (1.99).", "Gap in r²SCAN: 1.27 eV (1.25).", "For the gap, VASP ran HSE06 on a coarse k-mesh. Its gap is corrected by the change in our DFT code's from that mesh to the ground state's, which is under 0.01 eV."], "run_times": {"this_calculation": ["The learned potential PET-OMat, finite-difference Hessian to precondition DFT's relaxation (12 atoms): 9 s on 4 vCPUs (AMD EPYC).", "Our DFT code, HSE06 single point with band energies (12 atoms, 15 k-points, bands at 2 k-points): 34 s on 16 vCPUs (Intel Xeon)."]}}], "notes_on_the_results": {"notes": ["The valence bands are as high at a point near k = (1, 0.1, −0.5), to within 0.01 eV."]}, "run_times": {"this_property": ["Our DFT code, HSE06 single point with band energies, 2 runs (12 atoms): 31 s (30 k-points, bands at 1 k-point) and 70 s (80 k-points, bands at 3 k-points) on 16 vCPUs (AMD EPYC).", "Our DFT code, HSE06+SOC single point with band energies (12 atoms, 30 k-points, bands at 1 k-point): 4.8 min on 16 vCPUs (AMD EPYC).", "Together these used 1.7 vCPU-hours."]}}